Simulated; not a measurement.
{"defect": "a vacancy of O", "place": "5.5 Å from the electrode's outer plane at interface 1, in the amorphous HfO₂", "stack": "amorphous HfO₂ between TiN(111) electrodes with 5.2 more O per nm²", "series": ["A vacancy of O, in a stack of amorphous HfO₂ between TiN(111) electrodes with 5.2 more O per nm², by its depth"], "model": "The clean cell has 276 atoms and an area of 116 Å², with sides of 10.8 and 10.8 Å. It repeats the electrode and the oxide with no vacuum, so it's a shorted capacitor with two interfaces, whose outer planes of metal are 18.9 Å apart. The electrode is 7 atomic planes of rock-salt TiN(111), ending in Ti. It has r²SCAN's lattice. The oxide has 6 O atoms beyond its formula for each interface. So thin a glass lies partly in layers along the electrodes. The Ti-ended electrode has taken more than the further oxygen, and has left three or four neutral O vacancies through the film, so this oxide is reduced, and most of its inner sites lie near one. The learned potential PET-MAD melted the oxide and cooled it over 19 ps to its bulk's density, with springs that kept the electrode whole and the layers from mixing. r²SCAN took one such stack, tried 56 local disturbances on it (none of the last round lowered it by over 0.06 eV), and relaxed its atoms and period. It is one model, and a real interface has many structures. A barrier comes from a straight line through the oxide's inner potentials, extended towards the metal, though in a glass they can bend. ", "method": "Plane-wave PAW DFT, with waves that fade out about a cutoff of 510 eV and end at 561, a shifted 2×2×1 k-mesh and 0.2 eV of Gaussian smearing, extrapolated to none. The meta-GGA r²SCAN and the screened hybrid HSE06 each relaxed all the atoms, and the meta-GGA LAK is a single point on r²SCAN's structures. Each functional's last run had a search for lower electronic states, and a free spin unless a note says otherwise. A hybrid gives the oxide the widest gap of these, and is the least suited to the metal. The learned potential PET-MAD relaxed 17 starts at this site. r²SCAN relaxed 3 of the resulting forms and the unrelaxed site, and then the lowest with its ions moved as for a higher and a lower charge. HSE06 began from r²SCAN's lowest, from any near rival of another charge, from the unrelaxed site, and with those moves if a level lay near the Fermi level. Before r²SCAN's lowest form was chosen, another learned potential relaxed 64 distortions of the best so far, and r²SCAN relaxed 2 of the new forms that it gave. The lattice is the clean stack's. Every formation energy includes r²SCAN's step to a 4×4×1 mesh, which is −0.03 eV. The oxide's band edges are its bulk's in the same functional, lined up by the potential at its inner atoms. A glass's lie in the tails of its bands. The cell is neutral, so any charge on the defect comes from the electrodes, whose Fermi level sets it. Every value is for this cell's 8.6 × 10¹³ defects per cm², with no correction to a lone defect. Inside the oxide that density favours smaller charges, lowers a positive defect's levels and raises a negative one's. No value has vibrations or temperature.", "known_errors": "Against 10 measured barriers for electrons, in stacks with stoichiometric interfaces, HSE06 was 1.34 eV off on average (42% of their size), mostly too low. That failed our check, as it did no better between like cases than predicting no change. Against 8 measured barriers for electrons, in stacks with oxidised interfaces, HSE06 was 0.80 eV off on average (25% of their size), mostly too low. That failed our check, as it did no better between like cases than predicting no change. A defect's shift of the barrier had the measured sign in 9 of 9 cases in HSE06, as a median over sites, though 7 of those medians were under 0.1 eV. No formation energy or size of a shift was checked. Where this model's barriers differ from a real gate's, a defect inside the oxide can take another charge there, and its energy differs by about its charge times that. In r²SCAN, doubling the cell's area (at one k-point) lowered the formation energies of charged defects inside the oxide by 0.07 to 0.21 eV in HfO₂ (four cases, averaging 3.5% of their mean size) and by 0.4 to 0.5 eV in SiO₂ (three, 23%). It moved two in amorphous Al₂O₃ by −0.1 and +0.7 eV, the second of which had rebuilt the small cell's glass, and two at an interface by up to 0.06 eV. A harder search, from other random starts, agreed within 0.02 eV in 22 of 23 sampled cases, and lowered one O vacancy in a glass by 1.4 eV (23%). Both used only PET-MAD. Further starts from another learned potential lowered 5 of 50 cases by over 0.1 eV, by a median of 0.4 eV (19%) and up to 4.8, and the method says whether this case had those. No search annealed, so a lower form can still be missed, above all in a glass.", "notes": ["In HSE06 and r²SCAN the bonding also changed over 5 Å from the defect (5 bonds), which is particular to this model, and the bands' shifts include that dipole.", "In LAK the oxide's inner atoms hold a little charge at the Fermi level, in the tails of the electrode's states or in states of their own.", "The clean oxide has filled states of its own in its gap, 0.7 and 1.3 eV under the Fermi level in r²SCAN.", "With a free spin HSE06 makes a false magnet of this electrode (0.12 μB on its average atom), which its values here include.", "In HSE06 the spins of far atoms differ from the clean stack's, which adds noise to that energy."], "conventions": "A formation energy exchanges atoms with O₂ molecules. Edges and peaks count from the Fermi level, and the near atoms' places from the defect, with z rising through the oxide from interface 1 to 2. The barrier runs from the Fermi level to the oxide's conduction edge, and HSE06's is for its own relaxed stack. The bands' shift fades towards a far electrode because the two are shorted. A peak is one in the density of Kohn–Sham states on the oxide's atoms near the defect, between −5 and +2.8 eV, and isn't a charge transition level. An orbital of both spins that lay wholly on those atoms would count as two states. The defect's charge state counts from the clean site, and is inferred from the count of electrons, the spin and the electrode's gain of Bader electrons, where those agree. Other charge states are given if they were found within 0.7 eV in r²SCAN, or 0.35 in HSE06. The electrode's gain is a tenth to four fifths of the charge, since the oxide's polarisation offsets part of it, and its outer layer can take part. The energy of moving this site's O atom elsewhere is the vacancy's formation energy plus that of the O in its new place, in a separate cell with r²SCAN's structure, so the two don't interact. A negative scavenging energy means that the electrode's interior would take it. An O that is added at the interface often takes another's site and pushes that one along it or into the oxide, so its energy depends on this model's structure.", "the_site_in_the_clean_stack_in_r²SCAN": [{"atom": "O185", "bonds_angstrom": ["Hf 2.05", "Hf 2.10", "Hf 2.14", "Hf 2.79"], "bader_charge": -1.33}], "formation_energy_eV": {"HSE06": 5.09, "LAK": 5.28, "r²SCAN": 5.44}, "inferred_charge_state": {"HSE06": "not clear", "LAK": "not clear", "r²SCAN": "not clear"}, "other_charge_states_found_eV_higher": {"HSE06": {"0": 0.33}}, "scavenging_energies_eV": {"between the electrode's inner atoms": {"HSE06": 6.09, "LAK": 6.66, "r²SCAN": 6.53}, "in a vacancy of N that the electrode already has": {"HSE06": 0.69, "LAK": 0.49, "r²SCAN": 0.55}}, "electron_barrier_of_the_clean_interface_eV": {"HSE06": 0.7, "LAK": 0.39, "r²SCAN": 0.41}, "agreement_of_the_functionals": {"formation_energy": "the same sign in all, with a spread of 0.35 eV, or 7% of its mean size"}, "relaxed_structure": {"HSE06": {"bonds_angstrom": {"Hf182": {"O190": 2.13, "O235": 2.14, "O204": 2.24, "O162": 2.29, "O211": 2.59, "O221": 2.62}, "Hf165": {"O211": 2.01, "O204": 2.06, "O267": 2.1, "O257": 2.11, "O169": 2.19}, "Hf225": {"O235": 1.93, "O211": 2.02, "O221": 2.11, "O119": 2.11, "O208": 2.13, "O261": 2.29}, "Hf108": {"O220": 2.0, "O158": 2.1, "O162": 2.11, "O240": 2.14, "O265": 2.22, "O221": 2.34}}, "distances_across_the_vacancy_angstrom": {"Hf182–Hf225": {"now": 3.08, "clean": 3.15}, "Hf182–Hf165": {"now": 3.09, "clean": 3.31}, "Hf165–Hf225": {"now": 3.96, "clean": 3.34}, "Hf225–Hf108": {"now": 3.9, "clean": 3.43}, "Hf182–Hf108": {"now": 3.54, "clean": 4.18}, "Hf165–Hf108": {"now": 4.61, "clean": 4.52}}, "new_bonds_between_host_atoms_angstrom": {"O157–Hf167": 2.72, "O162–Hf182": 2.29, "O166–Hf252": 2.22, "O170–Hf178": 2.42, "Hf182–O211": 2.59, "Hf182–O221": 2.62, "O199–Hf239": 2.7, "O200–Hf212": 2.17}, "broken_bonds_angstrom": {"Ti92–O220": 3.19, "Ti93–O220": 3.39, "Ti96–O220": 3.31, "O125–Hf167": 2.92, "O140–Hf182": 3.52, "Hf171–O235": 3.52, "Hf212–O270": 3.0, "Hf225–O240": 3.24}, "largest_move_of_a_host_atom_angstrom": {"within 5 Å": 1.3, "beyond": 0.62}, "near_atoms_angstrom": {"O211": [0.89, -0.43, 0.81], "Hf182": [-0.65, 1.4, -0.19], "Hf165": [-0.77, -0.94, 1.83], "O162": [-1.49, 0.02, -1.82], "O221": [1.33, 0.85, -1.81], "Hf225": [2.34, 0.74, 0.04], "O204": [-0.99, 1.1, 2.0], "O235": [1.2, 2.22, 0.51], "O240": [1.45, -2.03, -1.37], "Hf108": [0.15, -0.97, -2.7], "O257": [0.1, -2.77, 1.24], "Hf262": [-3.0, -0.85, -0.36], "Hf126": [1.97, -2.43, 0.61], "O190": [-1.28, 2.68, -1.77], "O267": [-2.86, -0.86, 1.81], "O208": [3.32, -0.97, 0.87], "O134": [-2.29, -2.91, -0.45], "O220": [-1.08, -2.53, -2.83], "O158": [-0.15, 0.4, -4.26], "O169": [-0.89, -1.38, 3.96], "O261": [3.93, 0.72, -1.61], "O119": [4.0, 1.6, 1.02], "O265": [1.73, -1.78, -4.04]}}, "r²SCAN": {"bonds_angstrom": {"Hf182": {"O190": 2.13, "O235": 2.15, "O204": 2.23, "O162": 2.29, "O211": 2.46, "O221": 2.6}, "Hf165": {"O211": 2.02, "O204": 2.07, "O267": 2.1, "O257": 2.11, "O169": 2.19, "O125": 2.83}, "Hf225": {"O235": 1.94, "O211": 2.02, "O221": 2.11, "O119": 2.11, "O208": 2.14, "O261": 2.29}, "Hf108": {"O220": 2.05, "O158": 2.07, "O162": 2.09, "O240": 2.11, "O265": 2.24, "O221": 2.3}}, "distances_across_the_vacancy_angstrom": {"Hf182–Hf225": {"now": 3.04, "clean": 3.13}, "Hf182–Hf165": {"now": 3.08, "clean": 3.31}, "Hf165–Hf225": {"now": 3.98, "clean": 3.35}, "Hf225–Hf108": {"now": 3.87, "clean": 3.44}, "Hf182–Hf108": {"now": 3.51, "clean": 4.15}, "Hf165–Hf108": {"now": 4.59, "clean": 4.49}}, "new_bonds_between_host_atoms_angstrom": {"O125–Hf165": 2.83, "O157–Hf167": 2.65, "O162–Hf182": 2.29, "O166–Hf252": 2.23, "O170–Hf178": 2.39, "Hf182–O211": 2.46, "Hf182–O221": 2.6}, "broken_bonds_angstrom": {"Ti92–O220": 2.92, "Ti93–O220": 3.0, "Ti96–O220": 2.99, "O125–Hf167": 3.04, "O140–Hf182": 3.51, "Hf212–O270": 2.97, "Hf225–O240": 3.29}, "largest_move_of_a_host_atom_angstrom": {"within 5 Å": 1.4, "beyond": 0.53}}, "r²SCAN's other form, which is the lowest in LAK": {"bonds_angstrom": {"Hf182": {"O235": 2.04, "O190": 2.08, "O204": 2.17, "O162": 2.35, "O211": 2.37, "O221": 2.49}, "Hf165": {"O211": 2.01, "O169": 2.06, "O204": 2.08, "O257": 2.08, "O267": 2.19}, "Hf225": {"O235": 2.0, "O211": 2.07, "O119": 2.11, "O221": 2.14, "O208": 2.15, "O261": 2.27}, "Hf108": {"O240": 2.08, "O158": 2.1, "O220": 2.1, "O162": 2.1, "O221": 2.21, "O265": 2.24}}, "distances_across_the_vacancy_angstrom": {"Hf182–Hf225": {"now": 2.99, "clean": 3.13}, "Hf182–Hf165": {"now": 3.31, "clean": 3.31}, "Hf165–Hf225": {"now": 3.91, "clean": 3.35}, "Hf225–Hf108": {"now": 3.84, "clean": 3.44}, "Hf182–Hf108": {"now": 3.54, "clean": 4.15}, "Hf165–Hf108": {"now": 4.8, "clean": 4.49}}, "new_bonds_between_host_atoms_angstrom": {"O162–Hf182": 2.35, "O166–Hf252": 2.24, "O170–Hf178": 2.44, "Hf182–O211": 2.37, "Hf182–O221": 2.49}, "broken_bonds_angstrom": {"Ti92–O220": 2.85, "Ti93–O220": 2.84, "Ti96–O220": 2.88, "O140–Hf182": 3.46, "O160–Hf194": 2.84, "Hf212–O270": 2.97, "Hf225–O240": 3.33}, "largest_move_of_a_host_atom_angstrom": {"within 5 Å": 1.53, "beyond": 0.52}}}, "other_minima_without_the_electronic_search": {"HSE06": [{"eV_higher": 0.12, "spin_in_the_oxide_muB": 0.4}, {"eV_higher": 0.33}, {"eV_higher": 0.51}], "r²SCAN": [{"eV_higher": 0.05}, {"eV_higher": 0.25}, {"eV_higher": 0.42}]}, "electrons": {"HSE06": {"oxide_edges_nearest_the_defect_in_the_clean_stack_eV": {"valence": -4.79, "conduction": 0.76}, "those_edges_as_the_layer_of_defects_shifts_them_eV": {"valence": -4.67, "conduction": 0.89}, "peaks_that_it_adds_in_that_gap": [{"eV": -2.04, "state": "filled", "states_on_the_near_atoms": 0.9, "mostly_on": ["Hf182", "Hf262"]}, {"eV": -1.2, "state": "filled", "states_on_the_near_atoms": 1.3, "mostly_on": ["Hf165", "Hf182", "Hf262"]}, {"eV": -0.7, "state": "filled", "states_on_the_near_atoms": 0.5, "mostly_on": ["Hf165", "Hf262", "Hf182"]}, {"eV": 0.84, "state": "empty", "states_on_the_near_atoms": 0.6, "mostly_on": ["Hf165", "Hf262", "Hf182", "Hf225"]}], "bader_electrons_gained_by_the_electrode": 0.15, "bader_charges": {"Hf182": 1.83, "Hf165": 2.18, "Hf225": 2.65, "Hf108": 2.69}, "their_changes_from_the_clean_stack": {"Hf182": -0.59, "Hf165": -0.57, "Hf225": -0.03, "Hf108": -0.05}, "spin_on_the_near_atoms_muB": 0.02, "shift_of_the_oxide's_bands_eV_by_distance_from_that_interface": {"4 Å": 0.08, "8 Å": 0.17, "10 Å": 0.29, "13 Å": 0.22, "15 Å": 0.11}}, "LAK": {"oxide_edges_nearest_the_defect_in_the_clean_stack_eV": {"valence": -4.13, "conduction": 0.45}, "those_edges_as_the_layer_of_defects_shifts_them_eV": {"valence": -3.97, "conduction": 0.61}, "peaks_that_it_adds_in_that_gap": [{"eV": -0.84, "state": "filled", "states_on_the_near_atoms": 1.0, "mostly_on": ["Hf165", "Hf225", "Hf126"]}], "bader_electrons_gained_by_the_electrode": -0.15, "bader_charges": {"Hf182": 2.09, "Hf165": 2.12, "Hf225": 2.47, "Hf108": 2.75}, "their_changes_from_the_clean_stack": {"Hf182": -0.33, "Hf165": -0.65, "Hf225": -0.21, "Hf108": 0.02}, "spin_on_the_near_atoms_muB": 0.4, "shift_of_the_oxide's_bands_eV_by_distance_from_that_interface": {"4 Å": 0.15, "8 Å": 0.26, "10 Å": 0.39, "13 Å": 0.32, "15 Å": 0.16}}, "r²SCAN": {"oxide_edges_nearest_the_defect_in_the_clean_stack_eV": {"valence": -3.98, "conduction": 0.46}, "those_edges_as_the_layer_of_defects_shifts_them_eV": {"valence": -3.89, "conduction": 0.55}, "peaks_that_it_adds_in_that_gap": [{"eV": -1.66, "state": "filled", "states_on_the_near_atoms": 1.0, "mostly_on": ["Hf182", "Hf262"]}, {"eV": -0.87, "state": "filled", "states_on_the_near_atoms": 1.1, "mostly_on": ["Hf165", "Hf262", "Hf182"]}, {"eV": 0.47, "state": "empty", "states_on_the_near_atoms": 0.5, "mostly_on": ["Hf165", "Hf225", "Hf262", "Hf182"]}], "bader_electrons_gained_by_the_electrode": 0.2, "bader_charges": {"Hf182": 1.8, "Hf165": 2.13, "Hf225": 2.59, "Hf108": 2.68}, "their_changes_from_the_clean_stack": {"Hf182": -0.55, "Hf165": -0.58, "Hf225": -0.03, "Hf108": 0.0}, "spin_on_the_near_atoms_muB": 0.0, "shift_of_the_oxide's_bands_eV_by_distance_from_that_interface": {"4 Å": 0.06, "8 Å": 0.13, "10 Å": 0.27, "13 Å": 0.18, "15 Å": 0.09}}}, "run_times": ["search of the defect's forms with the learned potential PET-MAD, 5 runs (275 to 277 atoms): 89 to 573 s each on 16 vCPUs (AMD EPYC, Intel Xeon).", "relaxation with r²SCAN, 14 runs (275 to 277 atoms): 134 to 883 s each on 16 vCPUs (AMD EPYC).", "single point with r²SCAN, 10 runs (275 to 277 atoms): 274 to 1,131 s each on 32 vCPUs (AMD EPYC).", "relaxation with r²SCAN, 8 runs (275 atoms): 696 to 2,177 s each on 32 vCPUs (AMD EPYC, AMD EPYC 9755, Intel Xeon).", "relaxations with a learned potential, and not DFT, 5 runs (275 to 277 atoms): 6 to 15 s each on one shared H100.", "single point with r²SCAN, 4 runs (275 atoms): 19 to 101 s each on one H100.", "relaxation with r²SCAN (276 atoms): 20 s on one H100.", "single point with HSE06, 5 runs (275 to 277 atoms): 85 to 1,919 s each on one H200.", "relaxation with HSE06, 8 runs (275 to 276 atoms): 202 to 393 s each on one H100.", "single point with HSE06, 5 runs (275 to 277 atoms): 86 to 574 s each on one H100.", "single point with LAK, 5 runs (275 to 277 atoms): 699 to 1,586 s each on 32 vCPUs (AMD EPYC).", "single point with LAK, 3 runs (275 atoms): 49 to 109 s each on one H100.", "survey of an interstitial's places with the learned potential PET-MAD, 2 runs (277 atoms): 173 to 209 s each on 16 vCPUs (AMD EPYC, Intel Xeon).", "single point with PBEsol, 5 runs (275 to 277 atoms): 412 to 1,252 s each on 32 vCPUs (AMD EPYC)."]}